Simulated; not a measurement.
{"formula": "Li2B3O4F3", "space_group": "P2_12_12_1", "property": "effective masses", "method": {"name": "r²SCAN without spin–orbit coupling or phonons, as the bare bands' conductivity masses, averaged over each edge's carriers at 300 K", "program": "The DFT code and BoltzTraP2 26.3.1", "known_error": "We have no test on bands as narrow as its holes', whose masses depend strongly on the functional, and whose real carriers often hop as small polarons, while in our tests the electrons' masses of 12 semiconductors were 8% off HSE06's."}, "notes": ["A carrier's mass is the harmonic mean over directions.", "The distance to the next band is the least at one k-point, among the states within 0.1 eV of the edge.", "A density-of-states mass gives the effective density of states at 300 K, and can lie under the conductivity mass where a band isn't parabolic.", "Values are capped at 50 mₑ. A heavier mass is only rough, and the interpolation's noise can make it far too light.", "Coordinates of k are in the reciprocal axes of the conventional cell.", "The remaining notes are on the crystal's structure and ground state.", "The gap in r²SCAN is typically 20 to 30% too narrow, by our tests."], "values": {"electron_mass_mₑ": 0.73, "electron_masses_by_direction_mₑ": {"along a": 0.61, "along b": 0.8, "along c": 0.82}, "electron_density_of_states_mass_mₑ": 0.73, "effective_density_of_conduction_states_at_300_K_per_cm3": 1.6e+19, "conduction_bottom_at": "Γ", "distance_to_the_next_conduction_band_eV": 0.45, "hole_mass_mₑ": 29, "hole_masses_by_direction_mₑ": {"along b": 20, "along a": 23, "along c": "over 50"}, "hole_density_of_states_mass_mₑ": 22, "effective_density_of_valence_states_at_300_K_per_cm3": 2.6e+21, "valence_top_at": "zone-boundary point k = (0.5, 0, 0)", "distance_to_the_next_valence_band_eV": 0.0}, "structure": {"cell": {"a": 4.848, "b": 8.741, "c": 12.287}, "sites": [["Li", "4a", 0.0856, 0.1457, 0.1031], ["Li", "4a", 0.1697, 0.208, 0.5706], ["B", "4a", 0.0181, 0.921, 0.2689], ["B", "4a", 0.0877, 0.1809, 0.3401], ["B", "4a", 0.0934, 0.4684, 0.0381], ["O", "4a", 0.0296, 0.626, 0.0582], ["O", "4a", 0.0441, 0.3662, 0.1293], ["O", "4a", 0.0445, 0.8271, 0.1812], ["O", "4a", 0.0584, 0.0736, 0.2511], ["F", "4a", 0.0651, 0.9163, 0.5537], ["F", "4a", 0.126, 0.5477, 0.5046], ["F", "4a", 0.1208, 0.7915, 0.854]], "relaxed_in": "r²SCAN", "starting_structure": "a calculated one from the Materials Project"}, "ground_state": {"method": "r²SCAN", "program": "dft", "energy_above_hull_meV_per_atom": 0, "magnetic_order": "none"}, "notes_on_the_results": {"notes": ["Holes, whose edge lies at the zone-boundary point k = (0.5, 0, 0): 20.4 mₑ along b, 22.6 along a and 90 along c, with a harmonic mean of 28.8. Their density-of-states mass, with all bands and valleys, is 21.8 mₑ. Two bands meet at the edge."]}, "run_times": {"this_property": ["r²SCAN single point with band energies, 6 runs (48 atoms, 24 k-points): from 21 s (bands at 30 k-points) to 1.7 min (bands at 320 k-points) on 16 vCPUs (AMD EPYC), summing to 6.7 min.", "BoltzTraP2, band interpolation and Boltzmann transport (48 atoms, 11 bands, 299 irreducible k-points): 10 s on 4 vCPUs (Intel Xeon).", "Together these used 1.8 vCPU-hours."]}}